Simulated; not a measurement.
{"formula": "Ga2Te2Se", "space_group": "Cc", "property": "effective masses", "method": {"name": "r²SCAN+rVV10 without spin–orbit coupling or phonons, as the bare bands' conductivity masses, averaged over each edge's carriers at 300 K", "program": "The DFT code and BoltzTraP2 26.3.1", "known_error": "In our tests against HSE06 with spin–orbit coupling, r²SCAN's mean masses were 8% off for the electrons of 12 semiconductors and 13% off for the holes of nine, which were mostly too light."}, "notes": ["A carrier's mass is the harmonic mean over directions.", "The distance to the next band is the least at one k-point, among the states within 0.1 eV of the edge.", "Spin–orbit coupling on its heavy atoms can change the masses markedly.", "The remaining notes are on the crystal's structure and ground state.", "The gap in r²SCAN+rVV10 is typically 20 to 30% too narrow, by our tests.", "With spin–orbit coupling a gap in r²SCAN+rVV10 is usually too narrow, so it needn't be nearer the real one than the gap without."], "values": {"electron_mass_mₑ": 0.29, "electron_masses_by_direction_mₑ": {"along b": 0.2, "along a": 0.22, "normal to the ab plane": 1.4}, "electron_density_of_states_mass_mₑ": 0.5, "effective_density_of_conduction_states_at_300_K_per_cm3": 8.9e+18, "conduction_bottom_at": "Γ", "distance_to_the_next_conduction_band_eV": 0.19, "hole_mass_mₑ": 0.83, "hole_masses_by_direction_mₑ": {"at 7° from c": 0.5, "at 7° from the normal to the bc plane": 0.94, "along b": 1.9}, "hole_density_of_states_mass_mₑ": 1.1, "effective_density_of_valence_states_at_300_K_per_cm3": 2.9e+19, "valence_top_at": "Γ", "distance_to_the_next_valence_band_eV": 0.0}, "structure": {"cell": {"a": 12.297, "b": 7.06, "c": 7.907, "beta": 120.76}, "sites": [["Ga", "4a", 0, 0.057, 0], ["Ga", "4a", 0.1551, 0.3948, 0.4973], ["Te", "4a", 0.0133, 0.4159, 0.1093], ["Te", "4a", 0.3562, 0.3877, 0.1137], ["Se", "4a", 0.1992, 0.0888, 0.6331]], "relaxed_in": "r²SCAN+rVV10", "starting_structure": "a calculated one from the Open Quantum Materials Database"}, "ground_state": {"method": "r²SCAN+rVV10", "program": "dft", "energy_above_hull_meV_per_atom": 15, "magnetic_order": "none"}, "run_times": {"this_property": ["r²SCAN+rVV10 single point with band energies, 6 runs (10 atoms, 36 k-points): from 14 s (bands at 55 k-points) to 32 s (bands at 320 k-points) on 16 vCPUs (AMD EPYC), summing to 2.6 min.", "r²SCAN+rVV10 single point with band energies (10 atoms, 36 k-points, bands at 1 k-point): 14 s on 4 vCPUs (AMD EPYC).", "BoltzTraP2, band interpolation and Boltzmann transport (10 atoms, 6 bands, 688 irreducible k-points): 25 s on 4 vCPUs (Intel Xeon).", "Together these used 44 vCPU-minutes."]}}